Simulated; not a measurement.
{"formula": "GeSiSe3", "space_group": "C2/m", "property": "point defect", "of": {"defect": "As on Ge's site"}, "method": {"name": "HSE06 supercell at one k-point, with the atoms held where r²SCAN+rVV10 left them after a search in PBEsol, and corrected for its size", "program": "VASP 6.6.1, with our DFT code for the band gap and the permittivities, and pydefect 0.10.1 for the correction"}, "notes": ["Charges from +1 to −1 were calculated, in a supercell of 50 atoms whose images lie 10.9 Å apart. There, at one mean-value k-point, away from Γ, VASP relaxed eleven defect structures with PBEsol, and then, with r²SCAN+rVV10, the best at each charge that the defect held. A relaxation stops, often at its first step in the second functional, once it is predicted to gain under 4 meV more in the first or 8 meV in the second, and that gain is counted. One that runs out of steps may have up to 50 meV left. The size correction (after Kumagai and Oba) uses a static permittivity of 7.3 to 11.8 by axis.", "Only the nearest neighbours are listed, so longer bonds may be left out."], "caution": "Some of these results are doubtful; see the notes after them.", "values": {"host_band_gap_eV": 1.54, "stable_charges": [1, -1], "transition_levels": [{"charges": "+1/-1", "above_valence_band_eV": 0.77, "below_conduction_band_eV": 0.78}]}, "structure": {"cell": {"a": 11.943, "b": 3.627, "c": 11.646, "beta": 91.08}, "sites": [["Ge", "4i", 0.101, 0, 0.1245], ["Si", "4i", 0.3911, 0, 0.296], ["Se", "4i", 0.1478, 0, 0.5868], ["Se", "4i", 0.312, 0, 0.1205], ["Se", "4i", 0.4155, 0, 0.7193]], "relaxed_in": "r²SCAN+rVV10", "starting_structure": "a calculated one from the Alexandria database"}, "ground_state": {"method": "r²SCAN+rVV10", "program": "our DFT code", "energy_above_hull_meV_per_atom": 63, "magnetic_order": "none"}, "notes_on_the_results": {"notes": ["VASP then ran HSE06 on three of the defect's structures and on the perfect cell, with the atoms held. Those are the states that were stable in r²SCAN or might become so, and the hybrid hasn't tested any other charge. The valence-band top is the perfect cell's highest level, moved by r²SCAN's step from its k-point to the true top, and the gap of 1.5 eV is HSE06's by our DFT code.", "As the Fermi level rises through the gap, the defect's charge goes from +1 to −1. (+1/−1) lies 0.77 eV above the valence-band top and 0.78 eV below the conduction-band bottom. It takes more than one electron at once (negative U), and there the charge 0 lies 0.43 eV higher.", "Counting from the valence-band top, the study from r²SCAN+rVV10's energies, in the same gap, has (+1/−1) at 0.77 eV.", "At a charge of +1, it has 3 Se at 2.41 to 2.47 Å, where Ge had 3 Se at 2.52 to 2.58 Å. At a charge of −1, it has 3 Se at 2.48 to 2.97 Å and 1 Ge at 2.79 Å, where Ge had 3 Se at 2.52 to 2.58 Å (of which 2 Se are now 3.20 to 3.32 Å away), and lies 1.3 Å off the site, and one Ge atom has moved 0.8 Å off its site.", "At a charge of −1 at least one starting structure didn't settle, or rearranged the whole cell, and is left out.", "The remaining notes are on the crystal's structure and ground state.", "At its size, the gap in r²SCAN+rVV10 is typically 20 to 40% too narrow, by our tests, and can be under half the real one."], "on_the_method": {"known_error": "Twenty donors' levels were 0.13 eV from measured ones on average, but the eight deeper than 0.1 eV were 0.3 off and the worst 1.2."}}, "run_times": {"this_property": ["Our DFT code, r²SCAN single point, 2 runs (10 atoms): 9 s (48 k-points) and 18 s (160 k-points) on 4 vCPUs (Intel Xeon 6975P-C).", "Our DFT code, r²SCAN single point with band energies, 3 runs (10 atoms, 48 k-points): from 9 s (bands at 10 k-points) to 17 s (bands at 31 k-points) on 4 vCPUs (Intel Xeon), summing to 42 s.", "Our DFT code, HSE06 single point with band energies (10 atoms, 96 k-points, bands at 2 k-points): 35 min on 16 vCPUs (AMD EPYC).", "Our DFT code, r²SCAN single point with band energies (10 atoms, 96 k-points, bands at 4 k-points): 15 s on 4 vCPUs (AMD EPYC).", "Our DFT code, r²SCAN DFPT Γ-point phonons, permittivity and Born charges with their ground state (10 atoms, 96 k-points, 324-point k-mesh for the density and further k-points of its own for the field's response): 1.9 min on 16 vCPUs (AMD EPYC).", "pydefect, finite-size charge corrections, 12 runs: 2 to 3 s each on 4 vCPUs (AMD EPYC), summing to 30 s.", "Its runs, timed or not, include those on the perfect crystal, and the semilocal search for the defect's structures."]}}